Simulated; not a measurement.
{"formula": "LaIr2GeP", "space_group": "P4/nmm", "property": "plasma frequency and Fermi velocity", "method": {"name": "r²SCAN", "program": "The DFT code and BoltzTraP2 26.3.1", "known_error": "In our tests on 28 metals, its plasma frequencies missed the measured ones by 13% in the median and were mostly too high, most of all in the magnets Fe and FeSn, at 1.7 and 2.6 times the measured."}, "notes": ["BoltzTraP2 interpolated the bands from 720 irreducible k-points. The sums over the Fermi surface are at 300 K, without spin–orbit coupling. The plasma frequency is Drude's, unscreened. All electrons are taken to have one mean free path λ, which isn't calculated. Correlations that make electrons heavier are left out."], "values": {"plasma_frequency_eV": 3.78, "rms_fermi_velocity_1e5_m_per_s": 4.77, "resistivity_times_mean_free_path_1e-16_ohm_m2": 16.9, "lowest_plasma_frequency_eV": 2.6, "highest_plasma_frequency_eV": 4.25, "resistivity_times_mean_free_path_along_best_axis_1e-16_ohm_m2": 13.6, "resistivity_times_mean_free_path_along_worst_axis_1e-16_ohm_m2": 33.3}, "structure": {"origin_choice": 2, "cell": {"a": 4.175, "c": 10.124}, "sites": [["La", "2c", 0.25, 0.25, 0.2509], ["Ir", "2a", 0.75, 0.25, 0], ["Ir", "2c", 0.25, 0.25, 0.639], ["Ge", "2b", 0.75, 0.25, 0.5], ["P", "2c", 0.25, 0.25, 0.8677]], "relaxed_in": "r²SCAN", "starting_structure": "a calculated one from the Open Quantum Materials Database"}, "ground_state": {"method": "r²SCAN", "program": "dft", "energy_above_hull_meV_per_atom": 35, "magnetic_order": "none"}, "notes_on_the_results": {"notes": ["The plasma frequency is 4.25 eV in the ab plane and 2.60 along c, with a root mean square of 3.78. On their own k-mesh, these sums have 0.42 states per eV and atom at the Fermi level.", "The resistivity times λ is 13.6 × 10⁻¹⁶ Ω m² in the ab plane and 33.3 along c, with a harmonic mean of 16.9."]}, "run_times": {"this_property": ["r²SCAN single point with band energies (10 atoms, 256 k-points, bands at 50 k-points): 19 s on 4 vCPUs (AMD EPYC).", "r²SCAN single point with band energies, 6 runs (10 atoms, 256 k-points): from 7 s (bands at 126 k-points) to 22 s (bands at 720 k-points) on 16 vCPUs (AMD EPYC), summing to 85 s.", "BoltzTraP2, band interpolation and Boltzmann transport, 4 runs (10 atoms, 8 bands): from 3 s (288 irreducible k-points) to 6 s (720 irreducible k-points) on 4 vCPUs (AMD EPYC), summing to 19 s.", "Together these used 25 vCPU-minutes."]}}